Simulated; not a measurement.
{"formula": "Li(O2)4", "space_group": "R-3m", "property": "magnetic ground state among collinear orders", "method": {"name": "r²SCAN", "program": "dft", "known_error": "On oxides and halides that come out as metals without a U in our tests, it told rightly whether a magnet has a net moment or is an antiferromagnet in 25 of 44, and gave moments to 32 of 38 that have no magnetic order. Its competing phases and elements may have used one too. Put on one zero, their energies agreed within 0.13 meV per atom in nine of ten, but about one magnetic run in fifty ended in another state."}, "notes": ["The moments are spins alone, and a site's is that within a sphere whose radius is about 0.4 of its atom's shortest bond.", "A label such as O2 counts that element's sites, in the structure's order.", "r²SCAN can give a metal moments that are too large, or that the real one lacks, and can choose the wrong order."], "caution": "Some of these results are doubtful; see the notes after them.", "values": {"magnetic_order": "ferrimagnetic", "kind_of_order_is_decided_in_this_method": false, "net_moment_μB_per_formula_unit": 3.0, "magnetisation_T": 0.32, "site_moments_μB": {"O2": 0.49, "O1": -0.53}, "spin_polarisation_at_fermi_level_percent": -100, "whole_band_gap_of_the_insulating_spin_eV": 2.15, "list_of_orders": [{"order": "the ground state's order (spins opposed in none of the O2–O2 pairs at 2.87 Å, all of the O1–O2 pairs at 2.88 Å and none of the O2–O2 pairs at 3.05 Å)", "energy_meV_per_magnetic_atom": -48}, {"order": "spins opposed in none of the O2–O2 pairs at 2.87 Å, all of the O1–O2 pairs at 2.88 Å and all of the O2–O2 pairs at 3.05 Å", "energy_meV_per_magnetic_atom": -47}, {"order": "spins opposed in 2/3 of the O2–O2 pairs at 2.87 Å, 2/3 of the O1–O2 pairs at 2.88 Å and 1/3 of the O2–O2 pairs at 3.05 Å", "energy_meV_per_magnetic_atom": -23}, {"order": "parallel spins", "energy_meV_per_magnetic_atom": 0}]}, "structure": {"cell": {"a": 5.764, "c": 11.387}, "sites": [["Li", "3a", 0, 0, 0], ["O", "6c", 0, 0, 0.4472], ["O", "18h", 0.1661, 0.8339, 0.7789]], "relaxed_in": "r²SCAN", "starting_structure": "a calculated one from the Alexandria database"}, "ground_state": {"method": "r²SCAN", "program": "dft", "energy_above_hull_meV_per_atom": 56}, "notes_on_the_results": {"notes": ["By their coarse meshes of k-points, the list's energies can be several meV off.", "The polarisation is averaged over about 0.1 eV, and is negative since it favours the minority spin.", "The crystal's relaxation began in space group P1 with 9 atoms in the primitive cell, and ended within 0.03 Å of the higher symmetry of space group R-3m.", "The magnetic order is undecided, since the lowest states are too close to rank with confidence. One of them has opposed spins and no net moment, and the values are for another. Spins are parallel out to 1.24 Å, and opposed in all of the O1–O2 pairs at 2.88 Å and in none of the O2–O2 pairs at 2.89 Å.", "This is the lowest state found from 29 collinear starts. The list's distances and energies, per O, are from rougher runs with fewer k-points, on one structure close to the final one. With the two compared states relaxed and with the full k-points, this state lies 16.5 meV per O below the state that parallel spins led to. Some spins of a parallel start turned over by themselves, so there is no relaxed parallel state to compare with. The list leaves out further states, from −23 up.", "It is a half-metal, with its gap in the majority spin. The crystal's O₂ or O₃ groups have unpaired electrons, which r²SCAN spreads into a band. The superoxides of K, Rb and Cs are really insulators (Kováčik et al., 2012, arXiv:1206.1423), and this crystal may well be one too."]}}